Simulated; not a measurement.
{"formula": "Rb3PaF8", "space_group": "I4/mmm", "property": "orbital make-up of the electronic states", "method": {"name": "r²SCAN, with Löwdin's projections of the states", "program": "our DFT code", "known_error": "In our tests on 61 crystals, our DFT code and VASP agreed within 0.05 eV on a centre and 1 point on a share nine times in ten, but another choice of orbitals often changes a share by 10 to 60% of itself, and typically moves a centre by 0.1 eV, or by 0.3 for an early metal's d and 0.7 for a metal's p."}, "notes": ["Our DFT code projects the states on free atoms' orbitals, made orthogonal by Löwdin's method, and our own script averages over energy, so counts and shares are approximate.", "A shell's centre is the mean energy of the middle 80% of its filled states, over all its element's atoms, and its marks are the means around their 10% and 90% points. Its count includes its share of the bonds, so a formally empty shell has one too.", "What a shell has below the lowest energy that is counted, as in the 2s bands of N, O and F, is left out, so its count can be short.", "Energies are from the valence-band top, and states are counted down to −12 eV, or −17 for Rb 4p. A shell may have gaps between its marks, so its centre is a mean and needn't be a level. Weight in a distant band can pull a mark far out, and the centre too.", "In reality the 5f states of Pa are much changed by spin–orbit coupling and by correlation, which are left out, so their figures are only a rough guide.", "The shares of the highest filled and the lowest empty state are means over any states that are degenerate with them. Those within 0.3 eV can differ, since a flatter band nearby can outweigh that state.", "The rest of the states lies in shells that aren't named, such as most elements' outer s, or in no orbital, as between the atoms. Most metals' empty p shells aren't projected on, so their neighbours' counts and shares take in part of that weight.", "The d shell of Pa is wide enough to take in part of the neighbours' states, so its weight in the filled states can be too high.", "These states are calculated without spin–orbit coupling, which would split Rb 4p.", "The remaining notes are on the crystal's structure and ground state.", "Few compounds of Pa have been made, so a missing competing phase is likelier than usual.", "Where empty 5f levels set the gap, that in r²SCAN can be far narrower than a hybrid functional's, and we haven't tested it against measurement.", "With spin–orbit coupling a gap in r²SCAN is usually too narrow, so it needn't be nearer the real one than the gap without."], "structure": {"cell": {"a": 6.176, "c": 12.193}, "sites": [["Rb", "2a", 0, 0, 0], ["Rb", "4d", 0, 0.5, 0.25], ["Pa", "2b", 0, 0, 0.5], ["F", "16m", 0.2071, 0.2071, 0.3949]], "relaxed_in": "r²SCAN", "starting_structure": "a calculated one from the Alexandria database"}, "values": {"filled_shells": {"Rb 4p": {"electrons_per_atom": 6.0, "centre_eV": -6.51, "lower_mark_eV": -6.7, "upper_mark_eV": -6.1}, "Pa 6d": {"electrons_per_atom": 1.3, "centre_eV": -2.36, "lower_mark_eV": -2.7, "upper_mark_eV": -2.1}, "Pa 5f": {"electrons_per_atom": 1.3, "centre_eV": -1.33, "lower_mark_eV": -1.8, "upper_mark_eV": -0.6}, "F 2p": {"electrons_per_atom": 5.5, "centre_eV": -1.12, "lower_mark_eV": -2.4, "upper_mark_eV": -0.2}}, "shares_within_0.3_eV_of_the_valence_band_top_percent": {"F 2p": 99, "the rest": 1}, "shares_within_0.3_eV_of_the_conduction_band_bottom_percent": {"Pa 5f": 90, "F 2p": 8, "the rest": 2}, "shares_of_the_highest_filled_state_percent": {"F 2p": 100}, "shares_of_the_lowest_empty_state_percent": {"Pa 5f": 91, "F 2p": 7, "the rest": 3}}, "ground_state": {"method": "r²SCAN", "program": "our DFT code", "energy_above_hull_meV_per_atom": 0, "magnetic_order": "none"}, "notes_on_the_results": {"notes": ["The highest energy at which Rb 4p holds most of the states is −6.28 eV, and the next band begins 3.70 eV above that."]}, "run_times": {"this_property": ["Our DFT code, r²SCAN single point with density of states (12 atoms, 5×5×5 k-mesh, 10×10×10 k-mesh for the density of states): 24 s on 16 vCPUs (Intel Xeon)."]}}